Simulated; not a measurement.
{"film": "amorphous In–Ga–Zn oxide (In:Ga:Zn = 2:1:3)", "defect": "none", "method": "Plane-wave PAW DFT in VASP 6.6.1, with the potentials In_d, Ga_d_GW, Zn, O and H, at 450 eV, in a periodic amorphous cell of about 72 metal atoms, made self-consistent at the one k-point (¼, ¼, ¼). Each run begins with a rough one in PBEsol, which in a charged cell gives a BRMIX warning, as it starts from neutral atoms. Every run is a single point at a structure that r²SCAN relaxed in our DFT code, in a cell that a learned potential had quenched. r²SCAN and LAK are meta-GGAs, and HSE06 is a screened hybrid. A shift is a core electron's binding energy, as XPS sees it, less its element's mean in the perfect cell. An initial-state shift has no hole, and is that of the depth of r²SCAN's 1s level, for the metals too. A shift with the hole comes from the cost in total energy of taking an electron from one atom's O 1s, In 3d, Ga 2p or Zn 2p shell and out of the cell, while the valence electrons relax, without spin, and the atoms and the other core electrons are held. That cost less the 1s level's depth is set against its mean over eight O, or two atoms of that metal, drawn at random from the perfect cell, and the difference is added to the initial-state shift. So a cell's drawn atoms of one element have the same mean shift in every method, and the methods' agreement on the metals is partly by construction. The crystals were relaxed in r²SCAN in VASP, and then run likewise. In, Ga and Zn count as bonded to O within 2.65, 2.35 and 2.5 Å, and to H within 2.45, 2.2 and 2.25, and H to O within 1.3.", "film's_making": "The film is modelled by 7 cubic, periodic and stoichiometric cells of 162 atoms, with no surface and no hydrogen of their own. A learned potential cooled each from a melt, at 10 K/ps from 1,900 to 700 K, at no pressure. 3 more of this film's cells were dropped for beginning to crystallise. r²SCAN relaxed the cells to zero pressure, though a cube keeps a shear stress of about 1 GPa, and aged them: it put a vacancy (neutral, and +2) or a proton at each O, or a hydride beside each metal atom, relaxed, undid that and relaxed again, and kept any form that was over 0.04 eV lower with no O–O or metal–metal bond. A wider search can still find lower ones. A sputtered or ALD film isn't made so, and its structure may differ.", "known_errors": "An initial-state shift can have the wrong sign beside a defect: in our first 450 or so defects, r²SCAN's hole added 0.4 to 1.0 eV at a hydroxyl, and took 0.3 to 1.0 eV from a metal with trapped electrons, 0.2 ± 0.1 from a hydride's metal and 0.1 ± 0.2 from an O beside a vacancy. Beside a charged defect that was alone, with no free carriers, the shifts would be roughly 0.2 eV higher for each positive charge and lower for each negative one, which can be 100% of them, and that isn't added. The few drawn atoms leave the zero of the shifts with a hole unsure by about 0.04 eV, or 8% of a shift of 0.5 eV. In five defects' cells, a cutoff of 600 eV or four k-points moved r²SCAN's shifts by at most 0.01 eV, or 2% of their mean size. Between gases, such shifts were within about 5% of those of PySCF with all electrons, though each metal had only two or three gases. No larger cell was tried, and no second code has repeated a film.", "lab_check": "Against hydroxyls' measured O 1s shifts in eight crystalline hydroxides and oxyhydroxides, r²SCAN's were 14% (0.16 eV) off on average, mostly too small, which passes our bar of 25%. LAK's and HSE06's were 12% off. In amorphous InGaZnO₄, ZnGa₂O₄ and ZnAl₂O₄, seven separations of O 1s from a metal's line, less the same in that metal's own oxide, were 92% (0.23 eV) off in r²SCAN, which misses that bar, though the sources themselves scatter by 0.1 to 0.3 eV. The shifts of metal–metal bonds in GaSe and InSe had the right sign and were 33% too small, but are too few for a test. No shift at a vacancy or a hydride was checked.", "series": "XPS shifts: perfect cells of amorphous In–Ga–Zn oxide (In:Ga:Zn = 2:1:3)", "cell": {"name": "cell 4", "atoms": "In24 Ga12 Zn36 O90", "side_Å": 12.63, "film's_density_g/cm³": 6.06}, "atoms": [{"line": "In 3d of atom 2", "neighbours": "O at 2.05, 2.05, 2.15, 2.24 and 2.28 Å; nearest metal Zn at 3.06 Å", "initial-state_shift_in_r²SCAN_eV": 0.17, "shift_with_the_hole_eV": {"r²SCAN": 0.12, "LAK": 0.12, "HSE06": 0.16}}, {"line": "In 3d of atom 14", "neighbours": "O at 2.11, 2.11, 2.13, 2.17, 2.20 and 2.31 Å; nearest metal Zn at 2.95 Å", "initial-state_shift_in_r²SCAN_eV": -0.75, "shift_with_the_hole_eV": {"r²SCAN": -0.7, "LAK": -0.71, "HSE06": -0.74}}, {"line": "Ga 2p of atom 30", "neighbours": "O at 1.81, 1.85, 1.87 and 1.88 Å; nearest metal Zn at 2.88 Å", "initial-state_shift_in_r²SCAN_eV": -0.2, "shift_with_the_hole_eV": {"r²SCAN": -0.22, "LAK": -0.21, "HSE06": -0.23}}, {"line": "Ga 2p of atom 35", "neighbours": "O at 1.79, 1.84, 1.88 and 1.88 Å; nearest metal Zn at 2.87 Å", "initial-state_shift_in_r²SCAN_eV": -0.02, "shift_with_the_hole_eV": {"r²SCAN": 0.0, "LAK": -0.01, "HSE06": 0.01}}, {"line": "Zn 2p of atom 42", "neighbours": "O at 1.94, 1.97, 2.10, 2.20 and 2.30 Å; nearest metal Zn at 2.48 Å", "initial-state_shift_in_r²SCAN_eV": -0.35, "shift_with_the_hole_eV": {"r²SCAN": -0.3, "LAK": -0.29, "HSE06": -0.32}}, {"line": "Zn 2p of atom 68", "neighbours": "O at 1.94, 1.94, 1.98, 2.05 and 2.50 Å; nearest metal Ga at 2.78 Å", "initial-state_shift_in_r²SCAN_eV": 0.07, "shift_with_the_hole_eV": {"r²SCAN": 0.02, "LAK": 0.01, "HSE06": 0.04}}, {"line": "O 1s of atom 78", "neighbours_(and_how_many_O_each_metal_has)": "In at 2.03 Å (6 O), In at 2.08 Å (5 O), In at 2.08 Å (6 O)", "initial-state_shift_in_r²SCAN_eV": -0.52, "shift_with_the_hole_eV": {"r²SCAN": -0.47, "LAK": -0.47, "HSE06": -0.47}}, {"line": "O 1s of atom 87", "neighbours_(and_how_many_O_each_metal_has)": "In at 2.14 Å (5 O), In at 2.24 Å (6 O), In at 2.26 Å (5 O), In at 2.30 Å (6 O)", "initial-state_shift_in_r²SCAN_eV": 0.15, "shift_with_the_hole_eV": {"r²SCAN": -0.08, "LAK": -0.04, "HSE06": -0.05}}, {"line": "O 1s of atom 94", "neighbours_(and_how_many_O_each_metal_has)": "Ga at 1.90 Å (4 O), Zn at 2.00 Å (4 O), Zn at 2.08 Å (4 O), In at 2.45 Å (6 O), Zn at 2.50 Å (5 O)", "initial-state_shift_in_r²SCAN_eV": 0.41, "shift_with_the_hole_eV": {"r²SCAN": 0.47, "LAK": 0.49, "HSE06": 0.48}}, {"line": "O 1s of atom 100", "neighbours_(and_how_many_O_each_metal_has)": "Zn at 1.95 Å (4 O), Zn at 1.98 Å (4 O), Zn at 1.98 Å (4 O), Zn at 2.04 Å (4 O)", "initial-state_shift_in_r²SCAN_eV": 0.06, "shift_with_the_hole_eV": {"r²SCAN": 0.17, "LAK": 0.14, "HSE06": 0.15}}, {"line": "O 1s of atom 105", "neighbours_(and_how_many_O_each_metal_has)": "Zn at 1.97 Å (4 O), In at 2.14 Å (5 O), Zn at 2.20 Å (4 O), In at 2.29 Å (6 O)", "initial-state_shift_in_r²SCAN_eV": -0.3, "shift_with_the_hole_eV": {"r²SCAN": -0.47, "LAK": -0.48, "HSE06": -0.48}}, {"line": "O 1s of atom 119", "neighbours_(and_how_many_O_each_metal_has)": "Ga at 1.82 Å (4 O), Zn at 1.97 Å (4 O), In at 2.19 Å (5 O)", "initial-state_shift_in_r²SCAN_eV": -0.08, "shift_with_the_hole_eV": {"r²SCAN": 0.04, "LAK": 0.04, "HSE06": 0.06}}, {"line": "O 1s of atom 127", "neighbours_(and_how_many_O_each_metal_has)": "Zn at 1.92 Å (4 O), Zn at 2.01 Å (5 O), In at 2.03 Å (6 O), In at 2.54 Å (5 O)", "initial-state_shift_in_r²SCAN_eV": -0.34, "shift_with_the_hole_eV": {"r²SCAN": -0.34, "LAK": -0.34, "HSE06": -0.36}}, {"line": "O 1s of atom 146", "neighbours_(and_how_many_O_each_metal_has)": "Zn at 1.94 Å (5 O), Zn at 1.94 Å (4 O), In at 2.15 Å (6 O), In at 2.28 Å (5 O)", "initial-state_shift_in_r²SCAN_eV": -0.06, "shift_with_the_hole_eV": {"r²SCAN": 0.0, "LAK": -0.02, "HSE06": -0.01}}], "initial-state_shifts_of_all_its_atoms_in_r²SCAN_eV": {"In": {"atoms": 24, "standard_deviation": 0.3, "least": -0.75, "most": 0.53, "mean_by_neighbours,_where_three_or_more_have_them": {"the 11 with 5 O": 0.18, "the 13 with 6 O": -0.15}}, "Ga": {"atoms": 12, "standard_deviation": 0.19, "least": -0.47, "most": 0.26, "mean_by_neighbours,_where_three_or_more_have_them": {"the 10 with 4 O": -0.01}}, "Zn": {"atoms": 36, "standard_deviation": 0.27, "least": -0.38, "most": 0.55, "mean_by_neighbours,_where_three_or_more_have_them": {"the 28 with 4 O": 0.04, "the 8 with 5 O": -0.13}}, "O": {"atoms": 90, "standard_deviation": 0.36, "least": -0.78, "most": 0.77, "mean_by_neighbours,_where_three_or_more_have_them": {"the 3 with Ga2Zn": 0.38, "the 3 with In2Ga": -0.26, "the 8 with In2GaZn": 0.14, "the 5 with In2Zn": -0.31, "the 15 with In2Zn2": -0.01, "the 7 with In3Zn": 0.08, "the 7 with InGaZn": -0.01, "the 9 with InGaZn2": 0.27, "the 5 with InZn2": -0.54, "the 6 with InZn3": -0.21, "the 6 with Zn4": -0.12}}}, "mean_binding_energy_of_O_1s_less_a_metal_line's,_less_the_same_in_its_crystalline_oxide_eV": {"In 3d, against In₂O₃": {"r²SCAN": -0.07, "LAK": -0.08, "HSE06": -0.1}, "Ga 2p, against β-Ga₂O₃": {"r²SCAN": -0.56, "LAK": -0.55, "HSE06": -0.56}, "Zn 2p, against ZnO": {"r²SCAN": -0.51, "LAK": -0.51, "HSE06": -0.45}}, "mean_seconds_for_one_hole_on_16_vCPUs,_with_the_last_two_starting_from_r²SCAN's_orbitals": {"the start in PBEsol": 236, "r²SCAN": 377, "LAK": 439, "HSE06": 2516}, "run_times": ["r²SCAN ground state, with core levels and field gradients, in VASP (162 atoms): 672 s on 16 vCPUs (Intel Xeon).", "single points with a core hole in r²SCAN, then LAK, then HSE06, in VASP, 14 runs (162 atoms): 2,496 to 5,401 s each on 16 vCPUs (AMD EPYC, Intel Xeon).", "LAK ground state, with core levels and field gradients, in VASP (162 atoms): 457 s on 16 vCPUs (AMD EPYC).", "HSE06 ground state, with core levels and field gradients, in VASP (162 atoms): 3,053 s on 16 vCPUs (AMD EPYC)."]}